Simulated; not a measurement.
{"formula": "La2Pt4CuGa3", "space_group": "P-4m2", "property": "relaxed structure and formation energy", "method": {"name": "r²SCAN", "program": "our DFT code", "known_error": "On alloys and other crystals with few anions or none in our tests, it missed measured formation enthalpies by 0.05 eV per atom and volumes by 1.5% on average. Its competing phases and elements may have used any of our builds. Put on one zero, their energies agreed within 0.13 meV per atom in nine of ten, but about one magnetic run in fifty ended in another state."}, "notes": ["A learned potential took the relaxation's first steps, and DFT finished it. No distortion of lower symmetry was looked for, except any that an order of spins or orbitals brings, so the crystal may be unstable against one.", "The values with spin–orbit coupling rest on a further run, with no atom moved. All the others leave it out. In our tests on six compounds, our DFT code and VASP differed by 0.01 eV per atom on average in the coupling's effect on the formation energy.", "The hull is built from a list of measured and predicted phases of these elements, in the same method. Most of those were relaxed by a learned potential and then loosely by DFT, which in a few left the potential's cell as it was.", "In our tests the cohesive energies of 22 transition metals missed by 0.4 eV per atom on average, and a compound carries its elements' errors in proportion.", "The states at the Fermi level are averaged over about 0.1 eV.", "A label such as Pt1 counts that element's sites, in the structure's order.", "The formation energy is relative to double hcp La, fcc Pt, fcc Cu and α-Ga.", "Our list of phases has no other structure of this formula, so none was compared."], "structure": {"cell": {"a": 4.191, "c": 10.884}, "sites": [["La", "2g", 0, 0.5, 0.2585], ["Pt", "1a", 0, 0, 0], ["Pt", "1b", 0.5, 0.5, 0], ["Pt", "2g", 0, 0.5, 0.6375], ["Cu", "1c", 0.5, 0.5, 0.5], ["Ga", "1d", 0, 0, 0.5], ["Ga", "2g", 0, 0.5, 0.8694]], "relaxed_in": "r²SCAN", "before_relaxation": {"source": "a calculated one from the Alexandria database", "space_group": "P-4m2", "cell": {"a": 4.193, "c": 11.098}, "sites": [["La", "2g", 0, 0.5, 0.2581], ["Pt", "1a", 0, 0, 0], ["Pt", "1b", 0.5, 0.5, 0], ["Pt", "2g", 0, 0.5, 0.6396], ["Cu", "1c", 0.5, 0.5, 0.5], ["Ga", "1d", 0, 0, 0.5], ["Ga", "2g", 0, 0.5, 0.8685]]}}, "values": {"formation_energy_eV_per_atom": -0.978, "energy_above_hull_meV_per_atom": 14, "cohesive_energy_eV_per_atom": 5.28, "band_gap_eV": 0.0, "states_at_fermi_level_per_eV_per_atom": 0.45, "unenhanced_sommerfeld_coefficient_mJ_per_K2_per_mol_of_atoms": 1.06, "density_g_per_cm3": 11.56, "volume_Å3_per_atom": 19.12, "magnetic_order": "none", "formation_energy_with_spin_orbit_eV_per_atom": -0.96, "band_gap_with_spin_orbit_eV": 0.0, "states_at_fermi_level_with_spin_orbit_per_eV_per_atom": 0.44, "dimensions_of_bonding": 3, "is_polar": false, "nearest_neighbours_Å": {"Pt–Ga": 2.52, "Pt–Cu": 2.57, "La–Pt": 3.17}, "neighbours": {"La": "8 Pt (4 at 3.17 and 4 at 3.51 Å), 6 Ga (4 at 3.27 and 2 at 3.36 Å) and 2 Cu at 3.36 Å", "Pt1 and Pt2": "4 Ga at 2.53 Å, 4 Pt at 2.96 Å and 4 La at 3.51 Å [distorted cuboctahedron]", "Pt3": "3 Ga (1 at 2.52 and 2 at 2.57 Å), 2 Cu at 2.57 Å and 4 La at 3.17 Å", "Cu": "4 Pt at 2.57 Å, 4 Ga at 2.96 Å and 4 La at 3.36 Å [distorted cuboctahedron]", "Ga1": "4 Pt at 2.57 Å, 4 Cu at 2.96 Å and 4 La at 3.36 Å [distorted cuboctahedron]", "Ga2": "5 Pt (1 at 2.52 and 4 at 2.53 Å) and 4 La at 3.27 Å"}, "lowest_mixture_of_other_formulas": [{"formula": "LaPt2Ga2", "space_group": "P4/nmm", "share_of_atoms": 0.667, "formation_energy_eV_per_atom": -1.074, "structure_is_by_analogy": true}, {"formula": "LaPt2Cu3", "space_group": "Cmmm", "share_of_atoms": 0.2, "formation_energy_eV_per_atom": -0.632, "structure_is_by_analogy": true}, {"formula": "LaPt2Ga", "space_group": "Pnma", "share_of_atoms": 0.133, "formation_energy_eV_per_atom": -1.121, "structure_is_from": "Alexandria"}], "energy_above_that_mixture_meV_per_atom": 14}, "notes_on_the_results": {"notes": ["No lower state came from starting with parallel or opposed spins. The first, coarse run had moments, which died in the relaxation."]}, "run_times": {"relaxation_and_ground_state": ["The learned potential PET-MAD, first guess at the structure, which DFT may not use (10 atoms): 10 s on 4 vCPUs (Intel Xeon).", "Our DFT code, r²SCAN single point, 9 runs (10 atoms): from 14 s (196 k-points, light settings) to 30 s (196 k-points, spin-polarised, light settings) on 4 vCPUs (AMD EPYC), summing to 3.4 min.", "Our DFT code, r²SCAN single point, 3 runs (20 atoms, spin-polarised, light settings): from 23 s (98 k-points) to 36 s (128 k-points) on 16 vCPUs (AMD EPYC), summing to 92 s.", "Our DFT code, r²SCAN relaxation, 3 runs (10 atoms): from 18 s (432 k-points, 5 steps) to 47 s (196 k-points, spin-polarised, 9 steps) on 16 vCPUs (AMD EPYC), summing to 1.7 min.", "Our DFT code, r²SCAN single point with band energies (10 atoms, 256 k-points, bands at 115 k-points): 14 s on 16 vCPUs (AMD EPYC).", "Our DFT code, r²SCAN single point with density of states (10 atoms, 147 k-points, 1,176-point k-mesh for the density of states): 12 s on 16 vCPUs (AMD EPYC).", "Our DFT code, r²SCAN+SOC single point with density of states (10 atoms, 147 k-points, 1,176-point k-mesh for the density of states): 42 s on 16 vCPUs (AMD EPYC).", "Together these used 84 vCPU-minutes."]}}